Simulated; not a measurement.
{"formula": "UPdPt6", "space_group": "P4/mmm", "property": "electric field gradients and quadrupole couplings", "method": {"name": "r²SCAN", "program": "our DFT code", "known_error": "These runs use our DFT code's usual PAW data, as the ground state did."}, "notes": ["The gradients are for atoms at rest. Vzz is the tensor's principal value of largest size. A coupling is the size of eQVzz/h, for the isotope's tabulated quadrupole moment Q (Stone, IAEA, INDC(NDS)-0833, 2021). A site's number counts its element's sites in the structure's order.", "Spin–orbit coupling is left out, which can move the gradients at and beside U and Pt. In our tests it moved some heavy elements' by next to nothing, and Bi's in Bi₂Se₃ by over half.", "The remaining notes are on the crystal's structure and ground state.", "A partly filled 5f shell has several states in r²SCAN, and a calculation can end in one that is up to 0.1 eV per atom above the lowest, with another gap and another ranking of the magnetic orders. In our tests, r²SCAN's volumes for metals with moments on uranium ran from 4% too small to 7% too large.", "DFT can miss strong correlation in the 5f bands of uranium, so the real states at the Fermi level may be quite different.", "r²SCAN can give a metal moments that are too large, or that the real one lacks, and can choose the wrong order."], "caution": "Some of these results are doubtful; see the notes after them.", "structure": {"cell": {"a": 5.684, "c": 4.06}, "sites": [["U", "1a", 0, 0, 0], ["Pd", "1c", 0.5, 0.5, 0], ["Pt", "2f", 0, 0.5, 0], ["Pt", "4k", 0.2514, 0.2514, 0.5]], "relaxed_in": "r²SCAN", "starting_structure": "a calculated one from the Alexandria database"}, "values": {"sites": {"U": {"Vzz_1e21_V_per_m2": null}, "Pd": {"Vzz_1e21_V_per_m2": -2.32, "asymmetry": 0.24, "isotope": "105Pd", "quadrupole_coupling_size_MHz": 37.0, "highest_NQR_line_MHz": 11.0}, "Pt1": {"Vzz_1e21_V_per_m2": 28.4, "asymmetry": 0.19, "Vzz_axis": "at right angles to c (towards a neighbouring U)"}, "Pt2": {"Vzz_1e21_V_per_m2": -7.99, "asymmetry": 0.63, "Vzz_axis": "at right angles to c"}}}, "ground_state": {"method": "r²SCAN", "program": "our DFT code", "energy_above_hull_meV_per_atom": 6, "magnetic_order": "antiferromagnetic"}, "notes_on_the_results": {"notes": ["In 10²¹ V/m², Vzz comes out as −3.96 (asymmetry 0.71) at U. That isn't given as a value, since the f shell may be partly filled, and this calculation can't be relied on for which of its orbitals are filled.", "By Löwdin's projections in our DFT code, Pt1's d orbitals hold 8.94 electrons, and dxy + dx²−y² − (dxz + dyz)/2 − dz² is +0.12, with z along the axis of Vzz; Pt2's d orbitals hold 8.92 electrons, and dxy + dx²−y² − (dxz + dyz)/2 − dz² is −0.02, with z along the axis of Vzz. These counts move charge from anions to cations, so they compare only between sites with like neighbours, and to about 0.03 electron. A positive imbalance makes Vzz more positive, but uneven p orbitals, which aren't counted, often outweigh it.", "The gradient at Pd, Pt1 and Pt2 is what is left of large parts that cancel. In our repeats of gradients over 0.3 × 10²¹ V/m² that passed our other checks, our DFT code's and VASP's sizes differed by over a quarter at 3 of 36 sites of Pd.", "At Pd, a coarser mesh of k-points may change the gradient by up to a quarter, or by 0.04 × 10²¹ V/m² where it is small.", "We haven't compared a gradient at Pt1 and Pt2 with measurement, so the known error doesn't cover it.", "The gradients are those of the magnetic state, whose order, uneven filling of the orbitals or slight distortion can give a site a gradient or an asymmetry that the structure's symmetry forbids. Where it makes a site's atoms differ, the largest is given. Vzz runs from +27.5 to +28.4 at Pt1. An NQR line leaves out the hyperfine field of that order, which would split it.", "The remaining notes are on the crystal's structure and ground state.", "The ground state's moments on uranium are the spins alone, without the orbital moments that spin–orbit coupling brings. The real moments on uranium, and their order, may be quite different, and in many such metals they vanish.", "Spin–orbit coupling takes the ground state's density of states at the Fermi level from 0.72 to 0.94 per eV per atom. So large a change may come from a sharp peak, and is then unreliable.", "Spin–orbit coupling takes the ground state's largest spin moment from 1.07 to 0.39 μB."]}, "run_times": {"this_property": ["Our DFT code, r²SCAN single point with electric field gradients (16 atoms, 704 k-points, spin-polarised): 4.6 min on 16 vCPUs (Intel Xeon).", "Our DFT code, r²SCAN single point with electric field gradients on a coarser k-mesh as a check (16 atoms, 324 k-points, spin-polarised): 2.0 min on 16 vCPUs (Intel Xeon).", "Our DFT code, r²SCAN single point (16 atoms, 360 k-points, spin-polarised): 2.5 min on 16 vCPUs (Intel Xeon).", "Together these used 2.4 vCPU-hours."]}}